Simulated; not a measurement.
{"formula": "Li4CoF7", "space_group": "Imm2", "property": "magnetic ground state among collinear orders", "method": {"name": "r²SCAN+U (U = 2.3 eV on Co)", "program": "dft", "known_error": "On oxides and halides with a U in our tests, it told rightly whether a magnet has a net moment or is an antiferromagnet in 158 of 184, missed measured ordered moments by 0.3 μB on average, and gave an order to 10 of 11 that really have none. Its competing phases and elements may have used any of our builds. Put on one zero, their energies agreed within 0.13 meV per atom in nine of ten, but about one magnetic run in fifty ended in another state."}, "notes": ["The moments are spins alone, and a site's is that within a sphere whose radius is about 0.4 of its atom's shortest bond.", "A label such as F1 counts that element's sites, in the structure's order.", "In our tests on five chlorides and bromides, the gap in r²SCAN with a U was up to 1.5 eV too narrow. We have tested no fluoride, whose gap may be several eV too narrow.", "With a U, an order of the d orbitals can distort a crystal far more than it really does."], "caution": "Some of these results are doubtful; see the notes after them.", "values": {"magnetic_order": "antiferromagnetic", "kind_of_order_is_decided_in_this_method": true, "net_moment_μB_per_formula_unit": 0.0, "site_moments_μB": {"Co": [3.19, -3.19], "F1": [0.08, -0.08], "F4": [0.1, -0.1], "F2": [0.08, -0.08]}, "list_of_orders": [{"order": "the ground state's order (spins opposed in all of the Co–Co pairs at 5.79 Å and 3/5 at 5.84 Å)", "energy_meV_per_magnetic_atom": -1.7}, {"order": "spins opposed in none of the Co–Co pairs at 5.79 Å and 4/5 at 5.84 Å", "energy_meV_per_magnetic_atom": -1.5}, {"order": "spins opposed in none of the Co–Co pairs at 5.79 Å and 3/5 at 5.84 Å", "energy_meV_per_magnetic_atom": -1.3}, {"order": "spins opposed in all of the Co–Co pairs at 5.79 Å and 2/5 at 5.84 Å", "energy_meV_per_magnetic_atom": -1.3}, {"order": "parallel spins", "energy_meV_per_magnetic_atom": 0}]}, "structure": {"cell": {"a": 5.786, "b": 5.844, "c": 8.274}, "sites": [["Li", "4c", 0.253, 0, 0], ["Li", "4d", 0, 0.2507, 0.2543], ["Co", "2a", 0, 0, 0.6278], ["F", "2a", 0, 0, 0.3905], ["F", "2a", 0, 0, 0.8643], ["F", "2b", 0, 0.5, 0.375], ["F", "8e", 0.2317, 0.2361, 0.6273]], "relaxed_in": "r²SCAN+U (U = 2.3 eV on Co)", "starting_structure": "a calculated one, made by putting other elements into a structure from the Materials Project or the Crystallography Open Database and relaxing it with the learned potential PET-OMat"}, "ground_state": {"method": "r²SCAN+U", "program": "dft", "energy_above_hull_meV_per_atom": 42}, "notes_on_the_results": {"notes": ["By their coarse meshes of k-points, the list's energies can be several meV off.", "The crystal's structure is within 0.1 Å of space group F-43m.", "The crystal's relaxation began in space group F-43m with 12 atoms in the primitive cell, and didn't keep that symmetry.", "Spins are opposed in all of the Co–Co pairs at 5.79 Å and in 3/5 at 5.84 Å. The spins form alternating (110) layers, 4.1 Å apart. In the usual cubic axes of the undistorted crystal, they are (100) layers.", "This is the lowest state found from six collinear starts. The list's distances and energies, per Co, are from rougher runs with fewer k-points, on the structure relaxed from parallel spins. With the full k-points, and relaxed only where that promised a gain, this state lies 1.7 meV per Co below parallel spins. Relaxing this order promised next to no gain, so its structure is the one to which the parallel start relaxed. The list leaves out the state without moments, which lies at +634.", "The electrons with a U may settle in several states, and this is the lowest that a search found in this cell. The orbitals with a U have less symmetry than the starting structure, and the atoms were free to follow. A run that starts from free atoms' orbitals, with high parallel spins, ends instead in a metal. That lies 81 meV per atom above the lowest state that a search of the orbitals finds, with both on a starting guess that a learned potential had relaxed and DFT hadn't."]}}